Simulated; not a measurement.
{"formula": "CaCoB", "space_group": "P4/nmm", "property": "one free layer's structure and bands, and the energy to peel it off the crystal", "method": {"name": "r²SCAN+rVV10", "program": "dft", "known_error": "In our tests its exfoliation energies lay within the wide scatter of measurements for three crystals and 35% under the one measurement for a fourth, and of gapless layers only graphene has been compared, whose work function it put 0.3 eV too low."}, "notes": ["Those differ slightly, which adds to the error of any difference between the runs, and can by itself fail a check.", "The layer's values leave out spin–orbit coupling.", "The layer was relaxed with about 14 Å of vacuum between its images, keeping its symmetry, and wasn't tested for distortions or unstable vibrations. Its cell is converged to about 0.3% by its stress, with any steps made between relaxations in fixed cells.", "The space group and the ground state are the bulk crystal's, as are the sizes of the errors in the later notes, though their warnings about the method hold for the layer too."], "caution": "Some of these results are doubtful; see the notes after them.", "values": {"exfoliation_energy_meV_per_Å2": 79.4, "exfoliation_energy_meV_per_atom": 167, "layer_band_gap_eV": 0.0, "layer_states_at_fermi_level_per_eV_per_atom": 0.59, "layer_work_function_eV": 3.46, "layer_magnetic_order": "none", "layer_thickness_between_outermost_nuclei_Å": 4.59, "layer_strain_when_freed_percent": -0.6, "layer_spacing_in_the_crystal_Å": 8.02, "shortest_contact_between_layers_Å": 4.19}, "structure": {"free_layer": {"layer_group_in_its_standard_setting": "p4/nmm", "cell": {"a": 3.538, "b": 3.538, "gamma": 90.0}, "columns": ["element", "x", "y", "height_Å"], "atoms": [["Ca", 0.5, 0.5, -2.297], ["Ca", 0.0, 0.0, 2.297], ["Co", 0.0, 0.5, 0.0], ["Co", 0.5, 0.0, 0.0], ["B", 0.0, 0.0, -0.895], ["B", 0.5, 0.5, 0.895]], "relaxed_in": "r²SCAN+rVV10"}, "bulk_crystal": {"origin_choice": 2, "cell": {"a": 3.558, "c": 8.015}, "sites": [["Ca", "2c", 0.25, 0.25, 0.291], ["Co", "2a", 0.75, 0.25, 0], ["B", "2c", 0.25, 0.25, 0.8957]], "relaxed_in": "r²SCAN+rVV10", "starting_structure": "a calculated one, made by putting other elements into a structure from the Materials Project or the Crystallography Open Database and relaxing it with the learned potential PET-OMat"}}, "ground_state": {"method": "r²SCAN+rVV10", "program": "dft", "energy_above_hull_meV_per_atom": 0, "magnetic_order": "none"}, "notes_on_the_results": {"notes": ["The shortest contact between the crystal's layers is Ca–Ca, which may be partly a chemical bond, unlike those in the van der Waals crystals of our tests.", "The remaining notes are on the crystal's structure and ground state.", "The ground state's bands, in r²SCAN+rVV10, touch or overlap only slightly, and that functional can close a real gap."]}, "run_times": {"this_property": ["r²SCAN+rVV10 single point, 2 runs (6 atoms, 2,304 k-points): 10 to 15 s each on 16 vCPUs (AMD EPYC).", "r²SCAN+rVV10 single point, 4 runs (6 atoms, 256 k-points, cell with vacuum): from 16 s to 99 s (spin-polarised) on 4 vCPUs (AMD EPYC), summing to 3.8 min.", "r²SCAN+rVV10 relaxation in a fixed cell, 3 runs (6 atoms, 256 k-points, cell with vacuum, 5 steps): 23 to 24 s each on 16 vCPUs (AMD EPYC), summing to 71 s.", "r²SCAN+rVV10 single point with band energies (6 atoms, 256 k-points, bands at 124 k-points, cell with vacuum): 9 s on 16 vCPUs (AMD EPYC).", "Together these used 43 vCPU-minutes."]}}